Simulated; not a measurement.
{"formula": "Sr2MgAsP", "space_group": "Cmc2_1", "property": "electric field gradients and quadrupole couplings", "method": {"name": "r²SCAN+rVV10", "program": "dft", "known_error": "In our tests on 74 crystals, 83 quadrupole couplings of various elements lay typically 10% from the measured ones, and within 25% four times in five, though small ones can be far off."}, "notes": ["The gradients are for atoms at rest. Vzz is the tensor's principal value of largest size. A coupling is the size of eQVzz/h, for the isotope's tabulated quadrupole moment Q (Stone, IAEA, INDC(NDS)-0833, 2021). A site's number counts its element's sites in the structure's order.", "The remaining notes are on the crystal's structure and ground state.", "The gap in r²SCAN+rVV10 is typically 20 to 30% too narrow, by our tests."], "caution": "Some of these results are doubtful; see the notes after them.", "values": {"sites": {"Sr1": {"Vzz_1e21_V_per_m2": 4.87, "asymmetry": 0.08, "isotope": "87Sr", "quadrupole_coupling_size_MHz": 35.9, "highest_NQR_line_MHz": 5.98}, "Sr2": {"Vzz_1e21_V_per_m2": 5.62, "asymmetry": 0.36, "isotope": "87Sr", "quadrupole_coupling_size_MHz": 41.5, "highest_NQR_line_MHz": 6.84}, "Mg": {"Vzz_1e21_V_per_m2": 0.77, "asymmetry": 0.88, "isotope": "25Mg", "quadrupole_coupling_size_MHz": 3.68, "highest_NQR_line_MHz": 0.993}, "As": {"Vzz_1e21_V_per_m2": -4.8, "asymmetry": 0.29, "Vzz_axis": "at 81° to its shortest bond (to Mg)", "isotope": "75As", "quadrupole_coupling_size_MHz": 36.1, "highest_NQR_line_MHz": 18.3}, "P": {"Vzz_1e21_V_per_m2": 2.78, "asymmetry": 0.67}}}, "structure": {"cell": {"a": 4.393, "b": 16.677, "c": 7.501}, "sites": [["Sr", "4a", 0, 0.0354, 0], ["Sr", "4a", 0, 0.2008, 0.3241], ["Mg", "4a", 0, 0.4062, 0.1461], ["As", "4a", 0, 0.1717, 0.7322], ["P", "4a", 0, 0.4426, 0.7973]], "relaxed_in": "r²SCAN+rVV10", "starting_structure": "a calculated one from the Open Quantum Materials Database"}, "ground_state": {"method": "r²SCAN+rVV10", "program": "dft", "energy_above_hull_meV_per_atom": 10, "magnetic_order": "none"}, "notes_on_the_results": {"notes": ["By Löwdin's projections, As's p orbital along the axis of Vzz holds 1.48 electrons, and the two across it 1.46 each on average. These counts move charge from anions to cations, so they compare only between sites with like neighbours, and to about 0.03 electron. In our tests an imbalance of under 0.2 electron followed the gradient poorly.", "Where the asymmetry is near 1, Vzz's sign and axis say little.", "The remaining notes are on the crystal's structure and ground state.", "The crystal lies 10 meV per atom above another structure of this formula, one from OQMD in space group Cmc2_1 too but with its atoms arranged differently."]}, "run_times": {"this_property": ["r²SCAN+rVV10 single point with electric field gradients (10 atoms, 160 k-points): 27 s on 4 vCPUs (AMD EPYC).", "r²SCAN+rVV10 single point (10 atoms, 160 k-points): 34 s on 4 vCPUs (AMD EPYC).", "Together these used 4.1 vCPU-minutes."]}}